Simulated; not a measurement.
{"formula": "Y6GaAl5", "space_group": "Cmmm", "property": "electric field gradients and quadrupole couplings", "method": {"name": "r²SCAN", "program": "dft", "known_error": "In our tests on 74 crystals, 83 quadrupole couplings of various elements lay typically 10% from the measured ones, and within 25% four times in five, though small ones can be far off."}, "notes": ["The gradients are for atoms at rest. Vzz is the tensor's principal value of largest size. A coupling is the size of eQVzz/h, for the isotope's tabulated quadrupole moment Q (Stone, IAEA, INDC(NDS)-0833, 2021). A site's number counts its element's sites in the structure's order."], "caution": "Some of these results are doubtful; see the notes after them.", "structure": {"cell": {"a": 5.079, "b": 15.245, "c": 7.203}, "sites": [["Y", "4k", 0, 0, 0.2463], ["Y", "8n", 0, 0.3352, 0.2498], ["Ga", "2b", 0.5, 0, 0], ["Al", "2c", 0.5, 0, 0.5], ["Al", "4i", 0, 0.1698, 0], ["Al", "4j", 0, 0.1673, 0.5]], "relaxed_in": "r²SCAN", "starting_structure": "a calculated one from the Alexandria database"}, "values": {"sites": {"Y1": {"Vzz_1e21_V_per_m2": 0.3, "asymmetry": 0.14}, "Y2": {"Vzz_1e21_V_per_m2": -0.41, "asymmetry": 0.41}, "Ga": {"Vzz_1e21_V_per_m2": 0.35, "asymmetry": 0.15, "isotope": "69Ga", "quadrupole_coupling_size_MHz": 1.45, "highest_NQR_line_MHz": 0.726}, "Al1": {"Vzz_1e21_V_per_m2": 0.27, "asymmetry": 0.53, "Vzz_axis": "along a", "isotope": "27Al", "quadrupole_coupling_size_MHz": 0.963, "highest_NQR_line_MHz": 0.275}, "Al2": {"Vzz_1e21_V_per_m2": 0.03}, "Al3": {"Vzz_1e21_V_per_m2": -0.11, "asymmetry": 0.14, "Vzz_axis": "along a", "isotope": "27Al", "quadrupole_coupling_size_MHz": 0.4, "highest_NQR_line_MHz": 0.119}}}, "ground_state": {"method": "r²SCAN", "program": "dft", "energy_above_hull_meV_per_atom": 59, "magnetic_order": "none"}, "notes_on_the_results": {"notes": ["At Al2, a coarser mesh of k-points changes the gradient by 26%.", "At Al3, a coarser mesh of k-points changes the gradient by 6%.", "By Löwdin's projections, Al1's p orbital along the axis of Vzz holds 0.76 electrons, and the two across it 0.77 each on average; Al2's p orbital along the axis of Vzz holds 0.76 electrons, and the two across it 0.76 each on average; Al3's p orbital along the axis of Vzz holds 0.77 electrons, and the two across it 0.77 each on average. These counts move charge from anions to cations, so they compare only between sites with like neighbours, and to about 0.03 electron. In our tests an imbalance of under 0.2 electron followed the gradient poorly.", "At Y1, Y2 and Ga, a coarser mesh of k-points may change the gradient by up to a quarter, or by 0.04 × 10²¹ V/m² where it is small.", "At Al2 the asymmetry comes out as 0.55, with Vzz along a, and 27Al's coupling and highest NQR line as 0.119 and 0.034 MHz. Only Vzz is given as a value, and it shows only that the gradient is near zero, since in a metal so small a one may be mostly the k-mesh's noise."]}, "run_times": {"this_property": ["r²SCAN single point with electric field gradients, 2 runs (12 atoms): 7 s (320 k-points) and 10 s (648 k-points) on 16 vCPUs (AMD EPYC).", "r²SCAN single point (12 atoms, 320 k-points): 8 s on 16 vCPUs (AMD EPYC).", "Together these used 6.7 vCPU-minutes."]}}